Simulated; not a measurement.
{"material": "Ag(001) on V-ended V₃Si(001) (A15 structure)", "family": "metal films on silicides and a germanide", "design": {"metal": "Ag(001)", "substrate": "V3Si(001):V"}, "interface": "Ag(001) on V-ended V₃Si(001) (A15 structure)", "metal_structure": "fcc", "model": "A clean film on a clean face, at 0 K. It is strained to a common cell with at least six of its atoms to a layer, and never to a smaller one or a multiple of that, even where the two lattices match, so it usually meets the face at many different sites. The work of adhesion is the work to part them, or twice the metal's surface energy if that is less. The contact angle follows from it by the Young–Dupré equation.", "method": "r²SCAN+rVV10 with PAW at 450 eV, in the DFT code. The learned potential PET-MAD searched for the face's reconstruction and the film's placing, and DFT relaxed the lowest that it found, with the ceramic's lower half held and the film's outer layers rigid. There is no dipole correction. Each material's crystal and surface energy, and an insulator's band edges, were calculated once beforehand, and aren't among this design's timed runs.", "check_against_measurements": {"summary": "No measurement of wetting was found for these crystals, so the values are unchecked. On insulating oxides and halides, the same method's changes were 0.73 J/m² off, against 0.84 for predicting none.", "properties": {}}, "warnings": ["This face's ending names its highest atoms, or an ionic crystal's highest cation, which needn't make up its whole outer plane."], "caution": "Some of these results are doubtful; see the notes after them.", "work_of_adhesion_J_per_m2": 2.56, "work_to_part_J_per_m2": 2.56, "work_to_part_before_sides_relax_J_per_m2": 3.14, "work_to_part_by_PET_MAD_J_per_m2": 2.09, "given_back_as_sides_relax_J_per_m2": {"film": 0.49, "ceramic": 0.09}, "contact_angle_degrees": 12, "metal_surface_energy_J_per_m2": 1.29, "ceramic_surface_energy_mean_of_both_faces_J_per_m2": 2.97, "first_layer_above_highest_ceramic_atom_angstrom": 1.39, "first_layer_to_nearest_ceramic_atom": {"Ag–V": {"least_angstrom": 2.54, "mean_angstrom": 2.71, "film_atoms": 13, "film_atoms_near_the_least": 13, "near_means_within_angstrom": 0.35}, "Ag–Si": {"least_angstrom": 2.56, "mean_angstrom": 3.35, "film_atoms": 13, "film_atoms_near_the_least": 5, "near_means_within_angstrom": 0.35}}, "in_the_top_angstrom_of_a_cell_of_the_bare_face": "1 V", "area_angstrom2": 109.0, "film_principal_strains": [0.0047, 0.0047], "angle_as_laid_between_film_shortest_in_plane_bond_and_face_shortest_repeat_degrees": 29.7, "k_mesh": [3, 3, 1], "crystals": ["V₃Si is indexed in Pm-3n, with a = 4.668 Å, as DFT relaxed it. It started from the Crystallography Open Database's entry 2300555, which PET-MAD relaxed first."], "structure_relaxed_by_PET_MAD": {"cell_angstrom": [[4.668, 9.337, 0.0], [-9.337, 4.668, 0.0], [0.0, 0.0, 27.077]], "elements": ["V", "V", "V", "V", "V", "V", "V", "V", "V", "V", "Si", "Si", "Si", "Si", "Si", "V", "V", "V", "V", "V", "V", "V", "V", "V", "V", "V", "V", "V", "V", "V", "Si", "Si", "Si", "Si", "Si", "V", "V", "V", "V", "V", "V", "V", "V", "V", "V", "V", "V", "V", "V", "V", "Si", "Si", "Si", "Si", "Si", "V", "V", "V", "V", "V", "V", "V", "V", "V", "V", "V", "V", "V", "V", "V", "Si", "Si", "Si", "Si", "Si", "V", "V", "V", "V", "V", "Ag", "Ag", "Ag", "Ag", "Ag", "Ag", "Ag", "Ag", "Ag", "Ag", "Ag", "Ag", "Ag", "Ag", "Ag", "Ag", "Ag", "Ag", "Ag", "Ag", "Ag", "Ag", "Ag", "Ag", "Ag", "Ag", "Ag", "Ag", "Ag", "Ag", "Ag", "Ag", "Ag", "Ag", "Ag", "Ag", "Ag", "Ag", "Ag", "Ag", "Ag", "Ag", "Ag", "Ag", "Ag", "Ag", "Ag", "Ag", "Ag", "Ag", "Ag", "Ag"], "positions_angstrom": [[-2.335, 8.184, 5.627], [-7.003, 3.515, 5.627], [-7.003, 8.184, 5.627], [2.333, 8.184, 5.627], [-2.335, 3.515, 5.627], [-2.335, 5.821, 5.628], [-2.335, 10.489, 5.628], [-7.004, 5.821, 5.628], [2.333, 5.821, 5.628], [2.333, 10.489, 5.628], [-4.669, 4.668, 5.5], [-4.669, 9.337, 5.5], [4.667, 9.337, 5.5], [-0.001, 4.668, 5.5], [-0.001, 9.337, 5.5], [-4.67, 7.003, 6.493], [-4.67, 11.671, 6.493], [-0.001, 2.334, 6.493], [-0.001, 7.003, 6.493], [-0.001, 11.671, 6.493], [-3.498, 4.668, 7.821], [-3.498, 9.337, 7.821], [-8.166, 4.668, 7.821], [1.17, 4.668, 7.821], [1.17, 9.337, 7.821], [-1.171, 4.668, 7.821], [-1.171, 9.336, 7.821], [-5.84, 4.668, 7.821], [-5.84, 9.336, 7.821], [3.497, 9.336, 7.821], [-2.335, 7.002, 7.857], [-2.335, 11.671, 7.857], [-7.003, 7.002, 7.857], [2.334, 7.002, 7.857], [-2.335, 2.334, 7.857], [-4.668, 7.003, 8.978], [-4.668, 11.671, 8.978], [0.0, 2.334, 8.978], [0.0, 7.003, 8.978], [-4.668, 2.334, 8.978], [-2.326, 8.177, 10.166], [-7.006, 3.491, 10.171], [-7.01, 8.182, 10.128], [2.337, 8.17, 10.18], [-2.339, 3.492, 10.158], [-2.335, 5.836, 10.148], [-2.331, 10.506, 10.185], [-7.012, 5.822, 10.132], [2.329, 5.837, 10.163], [-2.336, 1.166, 10.177], [-4.665, 4.657, 10.124], [-4.668, 9.357, 10.149], [-0.003, -0.007, 10.161], [-0.012, 4.665, 10.128], [0.002, 9.337, 10.17], [-4.663, 7.014, 11.347], [-4.659, 11.678, 11.452], [-0.029, 2.323, 11.419], [0.01, 7.012, 11.433], [-4.674, 2.329, 11.441], [-3.549, 4.668, 12.462], [-3.541, 9.32, 12.485], [-8.181, 4.686, 12.47], [1.103, 4.663, 12.4], [1.154, 9.325, 12.495], [-1.174, 4.679, 12.429], [-1.122, 9.335, 12.523], [-5.795, 4.685, 12.385], [-5.817, 9.315, 12.444], [3.572, 9.351, 12.517], [-2.317, 7.003, 12.471], [-2.342, 11.685, 12.493], [-7.029, 7.02, 12.379], [2.351, 6.976, 12.461], [-2.352, 2.34, 12.482], [-4.671, 6.892, 13.517], [-4.676, 11.545, 13.757], [-0.104, 2.671, 13.717], [0.04, 6.997, 13.706], [-4.675, 2.275, 13.708], [-0.095, 18.461, 15.121], [-4.414, 13.994, 15.061], [-6.891, 12.614, 14.92], [-2.68, 19.223, 14.928], [-6.847, 15.433, 15.054], [-9.267, 13.999, 15.265], [-11.61, 12.366, 15.131], [-5.421, 18.949, 15.262], [-7.996, 17.995, 15.297], [-11.014, 18.118, 15.032], [-2.381, 10.647, 14.967], [-9.284, 20.316, 15.982], [-2.465, 16.263, 14.956], [-4.077, 8.404, 17.616], [-3.122, 12.225, 17.28], [-5.669, 10.928, 17.183], [-2.013, 16.243, 17.608], [-4.433, 14.811, 17.565], [-6.966, 13.481, 17.487], [-9.302, 11.84, 17.082], [-3.472, 18.637, 17.485], [-5.959, 17.134, 17.323], [-8.532, 15.859, 17.323], [-10.942, 14.361, 17.49], [-7.11, 19.786, 17.486], [-9.905, 18.25, 17.584], [-1.417, 18.183, 19.539], [-5.008, 12.796, 19.539], [-7.522, 11.36, 19.539], [-3.931, 16.746, 19.539], [-6.444, 15.31, 19.539], [-8.958, 13.873, 19.539], [-11.472, 12.437, 19.539], [-5.367, 19.26, 19.539], [-7.881, 17.824, 19.539], [-10.395, 16.387, 19.539], [-3.572, 10.282, 19.539], [-9.317, 20.337, 19.539], [-2.494, 14.232, 19.539], [-4.11, 8.307, 21.577], [-3.033, 12.257, 21.577], [-5.547, 10.821, 21.577], [-1.956, 16.208, 21.577], [-4.469, 14.771, 21.577], [-6.983, 13.335, 21.577], [-9.497, 11.898, 21.577], [-3.392, 18.721, 21.577], [-5.906, 17.285, 21.577], [-8.42, 15.848, 21.577], [-10.933, 14.412, 21.577], [-7.342, 19.799, 21.577], [-9.856, 18.362, 21.577]]}, "structure_relaxed_by_DFT": {"cell_angstrom": [[4.668, 9.337, 0.0], [-9.337, 4.668, 0.0], [0.0, 0.0, 27.077]], "elements": ["V", "V", "V", "V", "V", "V", "V", "V", "V", "V", "Si", "Si", "Si", "Si", "Si", "V", "V", "V", "V", "V", "V", "V", "V", "V", "V", "V", "V", "V", "V", "V", "Si", "Si", "Si", "Si", "Si", "V", "V", "V", "V", "V", "V", "V", "V", "V", "V", "V", "V", "V", "V", "V", "Si", "Si", "Si", "Si", "Si", "V", "V", "V", "V", "V", "V", "V", "V", "V", "V", "V", "V", "V", "V", "V", "Si", "Si", "Si", "Si", "Si", "V", "V", "V", "V", "V", "Ag", "Ag", "Ag", "Ag", "Ag", "Ag", "Ag", "Ag", "Ag", "Ag", "Ag", "Ag", "Ag", "Ag", "Ag", "Ag", "Ag", "Ag", "Ag", "Ag", "Ag", "Ag", "Ag", "Ag", "Ag", "Ag", "Ag", "Ag", "Ag", "Ag", "Ag", "Ag", "Ag", "Ag", "Ag", "Ag", "Ag", "Ag", "Ag", "Ag", "Ag", "Ag", "Ag", "Ag", "Ag", "Ag", "Ag", "Ag", "Ag", "Ag", "Ag", "Ag"], "positions_angstrom": [[-2.335, 8.184, 5.627], [-7.003, 3.515, 5.627], [-7.003, 8.184, 5.627], [2.333, 8.184, 5.627], [-2.335, 3.515, 5.627], [-2.335, 5.821, 5.628], [-2.335, 10.489, 5.628], [-7.004, 5.821, 5.628], [2.333, 5.821, 5.628], [2.333, 10.489, 5.628], [-4.669, 4.668, 5.5], [-4.669, 9.337, 5.5], [4.667, 9.337, 5.5], [-0.001, 4.668, 5.5], [-0.001, 9.337, 5.5], [-4.67, 7.003, 6.493], [-4.67, 11.671, 6.493], [-0.001, 2.334, 6.493], [-0.001, 7.003, 6.493], [-0.001, 11.671, 6.493], [-3.498, 4.668, 7.821], [-3.498, 9.337, 7.821], [-8.166, 4.668, 7.821], [1.17, 4.668, 7.821], [1.17, 9.337, 7.821], [-1.171, 4.668, 7.821], [-1.171, 9.336, 7.821], [-5.84, 4.668, 7.821], [-5.84, 9.336, 7.821], [3.497, 9.336, 7.821], [-2.335, 7.002, 7.857], [-2.335, 11.671, 7.857], [-7.003, 7.002, 7.857], [2.334, 7.002, 7.857], [-2.335, 2.334, 7.857], [-4.668, 7.003, 8.978], [-4.668, 11.671, 8.978], [0.0, 2.334, 8.978], [0.0, 7.003, 8.978], [-4.668, 2.334, 8.978], [-2.321, 8.164, 10.153], [-7.007, 3.488, 10.139], [-7.014, 8.168, 10.121], [2.335, 8.162, 10.148], [-2.322, 3.49, 10.13], [-2.332, 5.839, 10.126], [-2.33, 10.509, 10.149], [-7.008, 5.826, 10.115], [2.338, 5.838, 10.136], [-2.343, 1.175, 10.16], [-4.661, 4.66, 10.099], [-4.664, 9.358, 10.143], [-0.01, -0.006, 10.14], [-0.004, 4.655, 10.123], [0.003, 9.338, 10.168], [-4.67, 7.012, 11.312], [-4.659, 11.68, 11.412], [-0.026, 2.309, 11.392], [0.015, 7.007, 11.399], [-4.674, 2.328, 11.399], [-3.566, 4.667, 12.416], [-3.538, 9.302, 12.477], [-8.182, 4.667, 12.43], [1.099, 4.64, 12.412], [1.145, 9.339, 12.511], [-1.169, 4.675, 12.424], [-1.104, 9.318, 12.542], [-5.798, 4.676, 12.34], [-5.81, 9.313, 12.441], [3.57, 9.364, 12.496], [-2.321, 6.99, 12.426], [-2.34, 11.668, 12.435], [-7.026, 7.001, 12.352], [2.356, 6.981, 12.402], [-2.348, 2.348, 12.429], [-4.664, 6.819, 13.495], [-4.697, 11.505, 13.708], [-0.122, 2.748, 13.708], [0.057, 7.045, 13.657], [-4.669, 2.25, 13.679], [-0.07, 18.44, 15.067], [-4.381, 14.01, 14.977], [-6.876, 12.644, 14.847], [-2.637, 19.258, 14.887], [-6.848, 15.433, 14.988], [-9.265, 13.992, 15.241], [-11.606, 12.364, 15.07], [-5.369, 19.014, 15.241], [-7.956, 18.066, 15.171], [-10.978, 18.186, 14.958], [-2.378, 10.658, 14.906], [-9.297, 20.326, 15.982], [-2.451, 16.37, 14.909], [-4.068, 8.414, 17.549], [-3.14, 12.238, 17.175], [-5.668, 10.924, 17.126], [-2.042, 16.248, 17.545], [-4.458, 14.812, 17.481], [-6.978, 13.451, 17.42], [-9.355, 11.89, 17.116], [-3.471, 18.682, 17.425], [-5.949, 17.151, 17.246], [-8.483, 15.882, 17.258], [-10.932, 14.422, 17.43], [-7.11, 19.8, 17.41], [-9.915, 18.224, 17.504], [-1.421, 18.191, 19.433], [-5.012, 12.804, 19.433], [-7.526, 11.368, 19.433], [-3.935, 16.754, 19.433], [-6.449, 15.318, 19.433], [-8.963, 13.882, 19.433], [-11.476, 12.445, 19.433], [-5.372, 19.268, 19.433], [-7.885, 17.832, 19.433], [-10.399, 16.395, 19.433], [-3.576, 10.29, 19.433], [-9.322, 20.345, 19.433], [-2.499, 14.241, 19.433], [-4.115, 8.315, 21.471], [-3.037, 12.266, 21.471], [-5.551, 10.829, 21.471], [-1.96, 16.216, 21.471], [-4.474, 14.779, 21.471], [-6.988, 13.343, 21.471], [-9.501, 11.906, 21.471], [-3.396, 18.729, 21.471], [-5.91, 17.293, 21.471], [-8.424, 15.857, 21.471], [-10.938, 14.42, 21.471], [-7.347, 19.807, 21.471], [-9.86, 18.37, 21.471]]}, "notes_on_the_results": {"warnings": ["The first layer's atoms have moved sideways against one another by 1.1 Å in rms, so that layer has turned or rearranged under the rest of the film, and the results are for that structure. In PET-MAD this placing takes 2.09 J/m² to part, against a median of 2.08 for all 16."]}, "run_times": ["search of a film's placings with PET-MAD (132 atoms): 160 s on 16 vCPUs (AMD EPYC).", "r²SCAN+rVV10 relaxation of a slab, 6 runs (52 to 132 atoms): 56 to 2,329 s each on 16 vCPUs (AMD EPYC, Intel Xeon)."]}